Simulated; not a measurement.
{"formula": "BaFeNpO5", "space_group": "C2/c", "property": "Bader charges", "method": {"name": "r²SCAN+U (U = 2.5 eV on Fe and 1 eV on Np), with Bader's analysis of the density", "program": "our DFT code", "known_error": "In our tests on over 100 crystals, our DFT code's and VASP's mean charges of an element differed by 0.01 e in the median, and by about 0.3 e at most, in perchlorates, where our DFT code's match a calculation with all the electrons."}, "notes": ["Sites are numbered by element in the order of the structure's list, and are given only where an element's atoms differ by 0.05 e or more.", "A Bader charge is not an oxidation state: in a salt it's usually smaller, and in an alloy it also counts how the atoms share the space.", "Our own script averages the atoms' charges, and gives any maximum of the density on a bond between two like atoms of a non-metal or metalloid to those atoms.", "The values leave out spin–orbit coupling.", "The remaining notes are on the crystal's structure and ground state.", "The ground state's moments on neptunium are the spins alone, without the orbital moments that spin–orbit coupling brings. The real moments on neptunium, and their order, may be quite different, or they may vanish.", "In our tests on oxides, the gap in r²SCAN with a U missed measured ones by 0.5 eV on average, and was about as often too wide as too narrow.", "r²SCAN+U can choose the wrong magnetic order, or give one to a crystal that really has none."], "structure": {"cell": {"a": 6.916, "b": 9.982, "c": 8, "beta": 111.1}, "sites": [["Ba", "4e", 0, 0.329, 0.25], ["Fe", "4e", 0, 0.6843, 0.25], ["Np", "4a", 0, 0, 0], ["O", "4e", 0, 0.0658, 0.25], ["O", "8f", 0.0801, 0.1932, 0.5897], ["O", "8f", 0.1946, 0.4479, 0.9171]], "relaxed_in": "r²SCAN+U (U = 2.5 eV on Fe and 1 eV on Np)", "starting_structure": "a calculated one from the Alexandria database"}, "values": {"mean_charges_e": {"Ba": 1.62, "Fe": 1.45, "Np": 2.83, "O": -1.18}, "charges_of_unlike_sites_e": {"O1": -1.14, "O2": -1.21, "O3": -1.17}, "mean_basin_volumes_Å3": {"Ba": 24.5, "Fe": 12.6, "Np": 14.1, "O": 15.5}}, "ground_state": {"method": "r²SCAN+U", "program": "our DFT code", "energy_above_hull_meV_per_atom": 127, "magnetic_order": "ferromagnetic"}, "run_times": {"this_property": ["Our DFT code, r²SCAN+U single point with Bader charges (16 atoms, 192 k-points, spin-polarised): 57 s on 16 vCPUs (Intel Xeon)."]}}